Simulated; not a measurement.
{"formula": "Sc4CuC2S", "space_group": "P-6m2", "property": "electric field gradients and quadrupole couplings", "method": {"name": "r²SCAN", "program": "dft", "known_error": "In our tests on 74 crystals, 83 quadrupole couplings of various elements lay typically 10% from the measured ones, and within 25% four times in five, though small ones can be far off."}, "notes": ["The gradients are for atoms at rest. Vzz is the tensor's principal value of largest size. A coupling is the size of eQVzz/h, for the isotope's tabulated quadrupole moment Q (Stone, IAEA, INDC(NDS)-0833, 2021). A site's number counts its element's sites in the structure's order."], "caution": "Some of these results are doubtful; see the notes after them.", "structure": {"cell": {"a": 3.423, "c": 12.278}, "sites": [["Sc", "2g", 0, 0, 0.3573], ["Sc", "2h", "1/3", "2/3", 0.1602], ["Cu", "1a", 0, 0, 0], ["C", "2i", "2/3", "1/3", 0.2557], ["S", "1d", "1/3", "2/3", 0.5]], "relaxed_in": "r²SCAN", "starting_structure": "a calculated one from the Open Quantum Materials Database"}, "values": {"sites": {"Sc1": {"Vzz_1e21_V_per_m2": -0.11, "asymmetry": 0.0, "isotope": "45Sc", "quadrupole_coupling_size_MHz": 0.559, "highest_NQR_line_MHz": 0.12}, "Sc2": {"Vzz_1e21_V_per_m2": 1.13, "asymmetry": 0.0, "isotope": "45Sc", "quadrupole_coupling_size_MHz": 5.99, "highest_NQR_line_MHz": 1.28}, "Cu": {"Vzz_1e21_V_per_m2": 7.25, "asymmetry": 0.0, "Vzz_axis": "along c", "isotope": "63Cu", "quadrupole_coupling_size_MHz": 38.6, "highest_NQR_line_MHz": 19.3}, "C": {"Vzz_1e21_V_per_m2": 0.52, "asymmetry": 0.0}, "S": {"Vzz_1e21_V_per_m2": 2.33, "asymmetry": 0.0, "isotope": "33S", "quadrupole_coupling_size_MHz": 3.9, "highest_NQR_line_MHz": 1.95}}}, "ground_state": {"method": "r²SCAN", "program": "dft", "energy_above_hull_meV_per_atom": 95, "magnetic_order": "none"}, "notes_on_the_results": {"notes": ["By Löwdin's projections, Cu's d orbitals hold 9.76 electrons, and dxy + dx²−y² − (dxz + dyz)/2 − dz² is +0.01, with z along the axis of Vzz. These counts move charge from anions to cations, so they compare only between sites with like neighbours, and to about 0.03 electron. A positive imbalance makes Vzz more positive, but uneven p orbitals, which aren't counted, often outweigh it.", "At Sc1, Sc2, C and S, a coarser mesh of k-points may change the gradient by up to a quarter, or by 0.04 × 10²¹ V/m² where it is small."]}, "run_times": {"this_property": ["r²SCAN single point with electric field gradients (8 atoms, 4,032 k-points): 43 s on 16 vCPUs (Intel Xeon).", "r²SCAN single point with electric field gradients (8 atoms, 2,166 k-points): 47 s on 4 vCPUs (Intel Xeon).", "r²SCAN single point (8 atoms, 900 k-points): 50 s on 4 vCPUs (Intel Xeon).", "Together these used 18 vCPU-minutes."]}}